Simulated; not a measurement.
{"formula": "Ni2TiIn", "space_group": "Fm-3m", "property": "surface energy and work function", "of": {"face": "(1 1 1)", "terminations": ["Ti, with Ni at 0.88 Å beneath it as cut", "Ni, with In at 0.88 Å beneath it as cut"]}, "method": {"name": "r²SCAN on a slab", "program": "dft", "known_error": "In our r²SCAN tests, work functions were 0.2 eV too low on average and up to 0.7 (37 faces of 16 crystals), and five elements' mean surface energies within 21% of measurement; compounds' are untested."}, "notes": ["The slab has no spin, so any moment that Ni would take up at the face is left out.", "The surface stress is rough: in our test on one face of a metal, it went from 0.8 to 1.9 N/m with the mesh and the thickness.", "The cut breaks 25.1 Ni–Ti (2.63 Å), 18.8 Ni–Ni (3.03 Å), 18.8 Ti–In (3.03 Å) and 12.5 Ni–In (2.63 Å) bonds per nm², for the two new faces together.", "The slab's two sides differ, so its energy and stress are their means, and any pair of numbers is in the order of the terminations.", "The slab is bare and stoichiometric. A learned potential (PET-OMat) chose its cut and starting positions, from which r²SCAN relaxed it, with its middle held. A reconstruction may have been missed, and no other thickness was tried."], "caution": "The crystal's structure or ground state is in some doubt; see the notes after the results.", "structure": {"cell": {"a": 6.067}, "sites": [["Ni", "8c", 0.25, 0.25, 0.25], ["Ti", "4a", 0, 0, 0], ["In", "4b", 0.5, 0.5, 0.5]], "relaxed_in": "r²SCAN", "starting_structure": "a calculated one from the Materials Project", "slab": {"atoms": 16, "thickness_A": 14.0, "surface_cell": {"a": 4.29, "b": 4.29, "gamma": 120.0}}}, "values": {"mean_surface_energy_J_per_m2": 1.99, "work_function_eV": [3.13, 3.99], "mean_tensile_surface_stress_averaged_over_directions_N_per_m": 1.0, "outer_atoms_move_out_from_slab_middle_A": [{"Ti": -0.19}, {"Ni": -0.42}]}, "ground_state": {"method": "r²SCAN", "program": "dft", "energy_above_hull_meV_per_atom": 22, "magnetic_order": "none"}, "notes_on_the_results": {"notes": ["Another cut of this face gives 1.97 J/m², as the mean of its two sides.", "Another cut of this face gives 1.97 J/m².", "The remaining notes are on the crystal's structure and ground state.", "Learned potentials relaxed some other structures of this formula and put them higher, and DFT didn't calculate them, so one may still be lower."]}, "run_times": {"this_property": ["The learned potential PET-OMat, first guess at the structure, which DFT may not use (4 atoms): 9 s on 4 vCPUs (Intel Xeon).", "The learned potential PET-OMat, screening and relaxations of candidate slabs, 3 runs (at most 112 atoms): from 23 s (1 face) to 74 s (8 faces) on 16 vCPUs (Intel Xeon), summing to 2.1 min.", "r²SCAN relaxation in a fixed cell, 6 runs (cell with vacuum): from 17 s (16 atoms, 81 k-points, 4 steps) to 80 s (40 atoms, 36 k-points, 5 steps) on 16 vCPUs (AMD EPYC), summing to 4.4 min.", "r²SCAN single point, 6 runs: from 28 s (20 atoms, 169 k-points, cell with vacuum) to 93 s (32 atoms, 104 k-points, cell with vacuum) on 16 vCPUs (AMD EPYC), summing to 5.2 min.", "r²SCAN single point, 5 runs: from 40 s (4 atoms, 3,211 k-points) to 76 s (4 atoms, 3,627 k-points) on 4 vCPUs (AMD EPYC), summing to 4.8 min.", "Together these used 3.5 vCPU-hours.", "These runs were for 6 cuts of its faces together."]}}